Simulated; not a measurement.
{"formula": "InVO4", "space_group": "P2/c", "property": "point defect", "of": {"defect": "F on O's site", "site": ["O", "4g", 0.2897, 0.4032, 0.0441]}, "method": {"name": "HSE06 supercell at one k-point, with the atoms held where r²SCAN left them after a search in PBEsol, and corrected for its size", "program": "VASP 6.6.1, with our DFT code for the band gap and the permittivities, and pydefect 0.10.1 for the correction", "known_error": "Twenty donors' levels were 0.13 eV from measured ones on average, but the eight deeper than 0.1 eV were 0.3 off and the worst 1.2."}, "notes": ["Charges from +1 to −1 were calculated, in a supercell of 96 atoms whose images lie 11.0 Å apart. There, at one mean-value k-point, away from Γ, VASP relaxed eleven defect structures with PBEsol, and then, with r²SCAN, the best at each charge that the defect held. A relaxation stops, often at its first step in the second functional, once it is predicted to gain under 4 meV more in the first or 8 meV in the second, and that gain is counted. One that runs out of steps may have up to 50 meV left. The size correction (after Kumagai and Oba) uses a static permittivity of 19 to 47 by axis. Of two sites it is on the one that is lowest at a charge of +1, by 0.06 eV in PBEsol. Its other charges were started only there, and on another site its levels may differ.", "Only the nearest neighbours are listed, so longer bonds may be left out.", "In such a compound of V, HSE06's gap may be too wide as well as too narrow, and the levels' depths err with it.", "The remaining notes are on the crystal's structure and ground state.", "A real form can lie above another if it is made at high pressure or temperature. DFT can also misrank two forms, as r²SCAN puts rutile above anatase, and hcp Co above bcc.", "The gap in r²SCAN is typically 20 to 30% too narrow, by our tests."], "caution": "Some of these results are doubtful; see the notes after them.", "values": {"host_band_gap_eV": 3.04, "stable_charges": [1, 0], "further_charges_may_be_stable": true, "transition_levels": [{"charges": "+1/0", "above_valence_band_eV": 2.1, "below_conduction_band_eV": 0.94}]}, "structure": {"cell": {"a": 4.737, "b": 5.632, "c": 4.942, "beta": 92.15}, "sites": [["In", "2e", 0, 0.2005, 0.25], ["V", "2f", 0.5, 0.6809, 0.25], ["O", "4g", 0.2515, 0.1235, 0.611], ["O", "4g", 0.2897, 0.4032, 0.0441]], "relaxed_in": "r²SCAN", "starting_structure": "a calculated one from the Materials Project"}, "ground_state": {"method": "r²SCAN", "program": "our DFT code", "energy_above_hull_meV_per_atom": 57, "magnetic_order": "none"}, "notes_on_the_results": {"notes": ["VASP then ran HSE06 on two of the defect's structures and on the perfect cell, with the atoms held. Those are the states that were stable in r²SCAN or might become so, and the hybrid hasn't tested any other charge. The valence-band top is the perfect cell's highest level, moved by r²SCAN's step from its k-point to the true top, and the gap of 3.0 eV is HSE06's by our DFT code.", "As the Fermi level rises through the gap, the defect's charge goes from +1 to 0. (+1/0) lies 2.10 eV above the valence-band top and 0.94 eV below the conduction-band bottom. No negative state was found to be stable in the gap (but no starting structure put a second electron into the first one's distortion).", "Counting from the valence-band top, the study from r²SCAN's energies, in the same gap, has (+1/0) at 2.56 eV. That study's energy at a charge of 0 isn't plain r²SCAN's, whose self-interaction tends to spread a carrier. The trapped electron's energy is taken from its orbital, as calculated in the same structure without that carrier.", "At a charge of +1, it has 2 V at 2.08 to 2.27 Å, 1 In at 2.12 Å and 1 O at 2.37 Å, where O had 2 V at 1.85 to 2.10 Å, 1 In at 2.08 Å and 1 O at 2.33 Å. At a charge of 0, with one unpaired electron and 85% of the atoms' spin on one V, it has 1 In at 2.09 Å, 2 V at 2.09 to 2.24 Å and 1 O at 2.38 Å, where O had 2 V at 1.85 to 2.10 Å, 1 In at 2.08 Å and 1 O at 2.33 Å.", "At a charge of 0, HSE06 leaves a force of 1.1 eV/Å, net of any in the perfect cell, on an atom, so that state might gain up to some tenths of an eV by relaxing. With self-interaction taken out, the study in r²SCAN traps an electron 0.48 eV from the conduction-band bottom, at a charge of 0. Methods can differ by half an eV or more on such a carrier, even on one structure.", "At a charge of −1 the extra electrons spread widely from each of the search's usual starting structures that settled in PBEsol, whose conduction band lies too low. So four distorted starting structures were relaxed again at a k-point where that band lies 0.07 eV higher. None gave a settled structure with those electrons localised in the gap. A DX centre isn't ruled out.", "The remaining notes are on the crystal's structure and ground state.", "The crystal lies 57 meV per atom above another structure of this formula, a measured one (COD 2106117) in space group Cmcm."]}, "run_times": {"this_property": ["Our DFT code, r²SCAN single point (12 atoms, 72 k-points): 10 s on 4 vCPUs (AMD EPYC).", "Our DFT code, HSE06 single point with band energies (12 atoms, 72 k-points, bands at 2 k-points): 41 s on 16 vCPUs (AMD EPYC).", "Our DFT code, r²SCAN single point with band energies (12 atoms, 160 k-points, bands at 4 k-points): 9 s on 4 vCPUs (AMD EPYC).", "Our DFT code, r²SCAN DFPT Γ-point phonons, permittivity and Born charges with their ground state (12 atoms, 108 k-points, further k-points of its own for the field's response): 29 s on 16 vCPUs (AMD EPYC).", "pydefect, finite-size charge corrections, 17 runs: 1 to 4 s each on 4 vCPUs, summing to 39 s.", "Its runs, timed or not, include those on the perfect crystal, and the semilocal search for the defect's structures."]}}